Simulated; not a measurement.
{"formula": "Fe2TiIn", "space_group": "P4/mmm", "property": "magnetocrystalline anisotropy and orbital moments", "method": {"name": "r²SCAN with spin–orbit coupling, in the projected form, by second variation, summed by tetrahedra, without the spins' canting", "program": "dft", "known_error": "On 20 ferromagnetic metals in our tests, given their measured structures and orders, it had the measured easy direction for 16 and the anisotropy constant within a factor of two for 10, but another order can reverse its sign. r²SCAN has no unique form for spins that can tilt. On 60 random magnets with small cells, in the DFT code but with smearing, older PAW data and coarser k-meshes, the spin–orbit part in its multicollinear form, which we trust less, differed from the projected form's by a median of 21%, and had the other sign for 6."}, "notes": ["The anisotropy field is 2K/M, the magnetic hardness is √(K/μ₀M²), and the bound on the energy product is for a coercivity as large as that field.", "The anisotropy is for 0 K, and includes the dipolar energy. We haven't tested the orbital moments against measurements.", "The remaining notes are on the crystal's structure and ground state.", "r²SCAN puts the magnetic metals Cr, Fe and Co too low in energy beside many of their compounds, so one that has been made can seem unstable, most of all where that element is among its competing phases.", "r²SCAN can give a metal moments that are too large, or that the real one lacks, and can choose the wrong order."], "caution": "The crystal's structure or ground state is in some doubt; see the notes after the results.", "structure": {"cell": {"a": 4.197, "c": 3.458}, "sites": [["Fe", "2e", 0, 0.5, 0.5], ["Ti", "1a", 0, 0, 0], ["In", "1c", 0.5, 0.5, 0]], "relaxed_in": "r²SCAN", "starting_structure": "a guess, made by putting other elements into a known structure and scaling its cell"}, "values": {"anisotropy_constant_MJ_per_m3": 2.18, "anisotropy_energy_meV_per_magnetic_atom": 0.42, "easy_axis": "c", "direction_is_clear_of_the_k_point_error": true, "anisotropy_field_T": 8.0, "magnetic_hardness_parameter": 2.41, "bound_on_the_energy_product_kJ_per_m3": 94, "spin_magnetisation_T": 0.69, "orbital_moments_μB": {"spins along c": {"Fe": 0.093, "Ti": -0.033, "In": 0.002}, "spins along a": {"Fe": 0.062, "Ti": -0.027, "In": 0.0}}}, "ground_state": {"method": "r²SCAN", "program": "dft", "energy_above_hull_meV_per_atom": 203, "magnetic_order": "ferrimagnetic"}, "notes_on_the_results": {"notes": ["Spin–orbit coupling is added to the collinear state by second variation. In r²SCAN the spin moments within atomic spheres are Fe 2.68, Ti −1.10, In −0.06 μB. The magnetic atoms are taken to be those of Fe.", "The easy axis is c. Spins at right angles to it, along a, cost 0.42 meV per magnetic atom more, so K = 2.18 MJ/m³, to within about 0.15 from the k-points and how they are summed.", "In meV per magnetic atom, the energy along a less that along c is made of +0.378 from spin–orbit coupling in second variation with smearing, +0.057 from removing the smearing and −0.019 from the dipolar fields between the atoms (without a sample's shape). Half the change in each element's spin–orbit energy is Fe +0.373, Ti +0.007, In −0.006. That splits what two elements cause together equally between them, and would add up to the first part if second order were exact.", "Orbital moments are means over a site's atoms, projected on orthogonalised (Löwdin) atomic orbitals, in second variation, and positive where parallel to the atom's spin.", "The dipolar part is summed over the spin density of the run without spin–orbit coupling. It leaves out each atom's field on itself, taking an atom to be all the points that lie nearest to it.", "In its projected form, r²SCAN sees the spin density only along the direction that is being tested, so a tilt of the spins away from that direction has no exchange field. Symmetry lets the spins cant when they lie along some of these directions. The projected form leaves out the energy of that canting, which can exceed the whole anisotropy, and reverse its sign.", "The finest k-mesh has 18,522 points. The directions' energies are summed on it by tetrahedra, which have no smearing but converge more slowly with the k-mesh. The density, the spin and orbital moments and the elements' shares have a Gaussian smearing of 0.1 eV. The PAW data and the cutoff, of 561 eV, are the defaults of the DFT code.", "The remaining notes are on the crystal's structure and ground state.", "Another structure of this formula, one from the Materials Project in space group Fm-3m, lies 27 meV per atom below the crystal."]}, "run_times": {"this_property": ["r²SCAN single point (4 atoms, 686 k-points, spin-polarised): 20 s on 4 vCPUs (Intel Xeon).", "NumPy and SciPy, dipolar sum over the spin density: 2 s on 4 vCPUs (Intel Xeon).", "r²SCAN single point with force-theorem magnetic anisotropy, continued from the converged state, 2 runs (4 atoms, 686 k-points, spin-polarised): 2.2 min (5,488-point k-mesh for the non-self-consistent bands) and 4.4 min (18,522-point k-mesh for the non-self-consistent bands) on 4 vCPUs (Intel Xeon).", "Together these used 28 vCPU-minutes."]}}